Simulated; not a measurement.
{"formula": "La2Hf2O5Te2", "space_group": "I4/mmm", "property": "large polarons", "method": {"name": "r²SCAN+rVV10, by Fröhlich's model and Feynman's solution of it, from the band masses, the Born charges and the vibrations at Γ, with the response to a field in r²SCAN", "program": "dft", "known_error": "In our tests on six simple semiconductors and halides, the electrons' coupling lay within 20% of the value that follows from measurements in five (listed by Devreese, arXiv:cond-mat/0004497) and was half of it in CuCl (whose measured phonon we took from memory), and holes, edges of d or f bands and compounds of Pb, Bi or Po weren't tested."}, "notes": ["Spin–orbit coupling is left out. Where an edge is made of the levels of Hf or Te, other than s levels, it can change that carrier's mass severalfold, and the other values change with the mass.", "Masses are in electron masses, at the polar phonons' energy from each band edge, and α is the Fröhlich coupling. The model leaves out short-range forces, which can trap a carrier whatever its α.", "Here k is in the reciprocal vectors of the cell that is given.", "The remaining notes are on the crystal's structure and ground state.", "The gap in r²SCAN+rVV10 is typically 20 to 30% too narrow, by our tests.", "With spin–orbit coupling a gap in r²SCAN+rVV10 is usually too narrow, so it needn't be nearer the real one than the gap without."], "structure": {"cell": {"a": 4.088, "c": 26.786}, "sites": [["La", "4e", 0, 0, 0.3509], ["Hf", "4e", 0, 0, 0.0719], ["O", "2a", 0, 0, 0], ["O", "8g", 0, 0.5, 0.0897], ["Te", "4e", 0, 0, 0.1998]], "relaxed_in": "r²SCAN+rVV10", "starting_structure": "a calculated one from the Alexandria database"}, "values": {"electron_frohlich_coupling": 1.43, "electron_polaron_binding_meV": 76, "electron_polaron_mass_m_e": 0.76, "hole_frohlich_coupling": null, "hole_polaron_binding_meV": null, "hole_polaron_mass_m_e": null, "mean_longitudinal_polar_phonon_meV": 52}, "ground_state": {"method": "r²SCAN+rVV10", "program": "dft", "energy_above_hull_meV_per_atom": 104, "magnetic_order": "none"}, "notes_on_the_results": {"notes": ["ε∞ is 6.12 and ε₀ is 15.8, and 1/ε∞ − 1/ε₀, as a mean over directions, is 0.100. The longitudinal polar modes that screen most lie between 20 and 112 meV. One mean stands for them only roughly.", "Electrons, at the zone-boundary point k = (0, 0, 1): the conductivity mass is 0.53, and α uses ⟨√m⟩² = 0.70. Summed over the polar modes, α is 1.43, and with a mean phonon of 52 meV the length √(ħ/2mω) is 10.2 Å. The polaron is bound by 76.0 meV, and its mass is 0.76. With the band's anisotropy, the coupling adds to the polaron's mass, to first order, as α = 1.95 would in a round band. By direction and band, the masses run from about 0.34 to 18 or more, so one mass stands for them only roughly.", "Holes, at the zone-boundary point k = (0, 0, 1): by our interpolation, one of their bands is flat, or curves the other way, in some direction, so no mass is given, and the model isn't applied.", "Each band within 0.12 eV of an edge is calculated out to 0.4 Å⁻¹ from it, and interpolated smoothly between the calculated directions. The conductivity mass is from the carriers' mean squared speed in those bands, by Boltzmann's weights. Their kT is set to two fifths of the phonons' energy, so that a parabolic band's current would be carried at that energy.", "For the coupling and the range of masses, a band is taken as a parabola in each direction, which understates α and the polaron's mass where it flattens further out. Where it doesn't reach the phonons' energy, the parabola is fitted where it comes nearest to that, and is rough. In the coupling, a split-off band counts by its Boltzmann factor at 300 K, or is left out if it's over 0.04 eV away and flat in some direction. A polaron's mass is the conductivity mass times the factor that Feynman's whole solution gives for the ellipsoid that best fits its band."]}, "run_times": {"this_property": ["r²SCAN+rVV10 finite-difference Γ-point phonons with their ground state (11 atoms, 81 k-points): 43 s on 16 vCPUs (Intel Xeon).", "r²SCAN DFPT permittivity and Born charges with their ground state (11 atoms, 81 k-points, further k-points of its own for the field's response): 53 s on 16 vCPUs (Intel Xeon).", "r²SCAN+rVV10 single point with band energies (11 atoms, 49 k-points, bands at 49 k-points): 25 s on 4 vCPUs (Intel Xeon).", "r²SCAN+rVV10 single point with band energies (11 atoms, 49 k-points, bands at 267 k-points): 68 s on 4 vCPUs (Intel Xeon).", "Together these used 32 vCPU-minutes."]}}